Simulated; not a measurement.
{"formula": "CsGaH4", "space_group": "Pnma", "property": "electronic permittivity and Born charges", "method": {"name": "HSE06 perturbation theory, with the ions held, on the structure from r²SCAN", "program": "dft", "known_error": "In our tests of HSE06 on 19 crystals without moments, the electronic permittivity was typically 2% from the measured one, and at worst 35% too low."}, "notes": ["The indices and the reflectance, at normal incidence, hold well below the gap and above the vibrations, and the polarisability is by Clausius and Mossotti's relation. A single permittivity is a mean over directions, and the single index and the reflectance follow from the mean electronic permittivity. The principal indices are listed lowest first, and the birefringence is their spread.", "Tensors have x along a and y in the plane of a and b, and a Born tensor is that of the atom at its site's listed position, with a row for each direction of the field. An element's sites are numbered in the structure's order.", "The structure's stability wasn't tested in HSE06.", "The remaining notes are on the crystal's structure and ground state.", "The gap in r²SCAN is typically 20 to 30% too narrow, by our tests."], "caution": "Some of these results are doubtful; see the notes after them.", "structure": {"cell": {"a": 9.974, "b": 5.839, "c": 7.95}, "sites": [["Cs", "4c", 0.1966, 0.25, 0.1517], ["Ga", "4c", 0.0405, 0.25, 0.704], ["H", "4c", 0.1323, 0.25, 0.5416], ["H", "4c", 0.3853, 0.25, 0.8385], ["H", "8d", 0.0735, 0.0298, 0.815]], "relaxed_in": "r²SCAN", "starting_structure": "a calculated one from the Open Quantum Materials Database"}, "values": {"electronic_permittivity": 2.57, "refractive_index": 1.6, "principal_refractive_indices": [1.596, 1.601, 1.612], "birefringence": 0.016, "reflectance_below_the_gap": 0.054, "electronic_polarisability_Å3_per_formula_unit": 9.49, "electronic_permittivity_tensor": [[2.6, 0, 0], [0, 2.56, 0], [0, 0, 2.55]], "born_charges_e": [{"site": "Cs", "mean": 1.23, "tensor": [[1.26, 0, -0.09], [0, 1.23, 0], [-0.05, 0, 1.2]]}, {"site": "Ga", "mean": 1.22, "tensor": [[1.24, 0, 0.06], [0, 1.22, 0], [0.02, 0, 1.19]]}, {"site": "H1", "mean": -0.6, "tensor": [[-0.58, 0, 0.18], [0, -0.48, 0], [0.21, 0, -0.74]]}, {"site": "H2", "mean": -0.6, "tensor": [[-0.87, 0, 0.11], [0, -0.47, 0], [0.11, 0, -0.46]]}, {"site": "H3", "mean": -0.63, "tensor": [[-0.53, 0.06, -0.06], [0.06, -0.75, 0.19], [-0.05, 0.17, -0.6]]}]}, "ground_state": {"method": "r²SCAN", "program": "dft", "energy_above_hull_meV_per_atom": 0, "magnetic_order": "none"}, "notes_on_the_results": {"notes": ["Those differ slightly, which adds to the error of any difference between the runs, and can by itself fail a check.", "The field's k-mesh was a little too coarse. So HSE06's response is corrected by two thirds of the change that r²SCAN shows from that mesh to a converged one, since HSE06's electronic permittivity changed by about that share in our tests. Uncorrected, the mean electronic permittivity is 2.56."]}, "run_times": {"this_property": ["HSE06 single point (24 atoms, 8 k-points): 13 s on 16 vCPUs (AMD EPYC).", "HSE06 DFPT permittivity and Born charges with their ground state (24 atoms, 8 k-points): 13 min on 16 vCPUs (AMD EPYC).", "r²SCAN DFPT permittivity and Born charges with their ground state (24 atoms, 8 k-points): 38 s on 16 vCPUs (AMD EPYC).", "r²SCAN DFPT permittivity and Born charges with their ground state (24 atoms, 24 k-points, further k-points of its own for the field's response): 14 s on 16 vCPUs (AMD EPYC).", "Together these used 3.7 vCPU-hours."]}}